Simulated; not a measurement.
{"formula": "YNi(SO4)(OH)3", "space_group": "Pnma", "property": "magnetic ordering temperature, exchange couplings and magnons", "method": {"name": "r²SCAN+U (U = 2.4 eV on Ni) fit to collinear orders' energies, with a classical Monte Carlo", "program": "The DFT code and UppASD 6.0.2", "known_error": "On oxides and fluorides with a U it was mostly too low, and came within a quarter of the measured ordering temperature for 7 of 9 in our first test but only 1 of 11 in a second, where it gave 0.1 to 2 times the measured one, and it was far too high for a ferromagnetic iodide."}, "notes": ["These values belong to the calculated collinear order, which may well not be the real one, and another order would have others.", "The couplings are from the energies of collinear orders, with the relaxed crystal held. 14 runs were made, in cells of up to 104 atoms. The k-meshes have 12 to 24 points.", "The Curie–Weiss temperature is much rougher than an ordering temperature, and can have the wrong sign where couplings compete.", "A coupling's neighbours are the number of such pairs that an atom of its first site has, on average.", "With the same couplings, quantum spins S would have mean-field and Curie–Weiss temperatures (S + 1)/S times as large as these classical ones.", "With a U the couplings and magnons may still be too strong. Classical spins order too low, which can hide that in the temperature.", "The remaining notes are on the crystal's structure and ground state.", "In our tests on oxides of divalent Mn or Ni, the gap in r²SCAN with a U was mostly too narrow, by up to 1.8 eV.", "r²SCAN+U can choose the wrong magnetic order, or give one to a crystal that really has none."], "caution": "Some of these results are doubtful; see the notes after them.", "values": {"neel_temperature_K": null, "mean_field_temperature_K": 28, "curie_weiss_temperature_K": -27, "model_keeps_the_order": null, "magnon_bandwidth_meV": null, "mean_spins_with_what_they_induce_μB": {"Ni": 2.0}, "chief_couplings": [{"pair": "Ni–Ni", "distance_Å": 3.62, "neighbours": 2, "spins": "opposed", "J_meV": -3.53}, {"pair": "Ni–Ni", "distance_Å": 6.22, "neighbours": 4, "spins": "opposed", "J_meV": -0.01}, {"pair": "Ni–Ni", "distance_Å": 6.97, "neighbours": 2, "spins": "parallel", "J_meV": -0.02}, {"pair": "Ni–Ni", "distance_Å": 7.2, "neighbours": 4, "spins": "parallel", "J_meV": 0.01}, {"pair": "Ni–Ni", "distance_Å": 7.25, "neighbours": 2, "spins": "parallel", "J_meV": 0.03}]}, "structure": {"cell": {"a": 6.965, "b": 7.249, "c": 10.301}, "sites": [["Y", "4c", 0.2395, 0.25, 0.1977], ["Ni", "4a", 0, 0, 0], ["H", "4c", 0.23, 0.25, 0.9264], ["H", "8d", 0.0235, 0.0485, 0.7622], ["S", "4c", 0.1205, 0.25, 0.5542], ["O", "4c", 0.0517, 0.25, 0.4171], ["O", "4c", 0.1268, 0.25, 0.9901], ["O", "4c", 0.4602, 0.25, 0.853], ["O", "8d", 0.0467, 0.5665, 0.8081], ["O", "8d", 0.2372, 0.082, 0.576]], "relaxed_in": "r²SCAN+U (U = 2.4 eV on Ni)", "starting_structure": "a measured one from the Crystallography Open Database"}, "ground_state": {"method": "r²SCAN+U", "program": "dft", "energy_above_hull_meV_per_atom": 0, "magnetic_order": "antiferromagnetic"}, "notes_on_the_results": {"notes": ["They are fitted to E = −Σ J e·e over pairs of unit vectors, so a positive J favours parallel spins. There are 6 couplings, out to 7.2 Å, which take in those of longer bonds. Of the couplings, 1 is too small to tell from none, and taken as none. The fit misses the energies by 0.01 meV per spin, where those energies span 7.1 meV per spin.", "All of one atom's couplings add up to: Ni +7.16 meV. In such a sum each counts as positive where it favours this order. In the model, parallel spins lie 7.1 meV per spin above this order, with the structure held.", "Cooled in UppASD, the model ends in a spiral or canted state, 0.01 meV per spin below this order. That gain is 0.2% of the cooled state's energy. In that state the Ni–Ni pairs at 6.22 Å that are opposed in this order have a mean cosine of −0.56, and the Ni–Ni pairs at 6.97 Å that are parallel in this order have a mean cosine of −0.38. The gain is under twice what the fit misses its own energies by, so it doesn't show which state is really lower.", "In a classical Monte Carlo (UppASD) the cooled state orders at 3.0 K, against 28 K in mean field. Since that state isn't the collinear order that was calculated, only the mean-field figure, which is nearly the same for both, is given as a value. Its couplings of over a twentieth of the strongest join the spins only into chains. The Monte Carlo's figure then rests on what little holds the order together, and on the shape of the sample that was simulated, so it isn't given as a value. Whether and where the real crystal orders would also depend on quantum fluctuations and on the anisotropy, which is left out."]}, "run_times": {"this_property": ["r²SCAN+U single point, 14 runs (spin-polarised): from 17 s (52 atoms, 24 k-points) to 52 s (104 atoms, 12 k-points) on 16 vCPUs (AMD EPYC), summing to 8.1 min.", "UppASD, classical Heisenberg Monte Carlo temperature scan with the model's ground state (4 spins and 28 couplings per cell, supercells of some thousands of spins): 29 s on 16 vCPUs (AMD EPYC).", "Together these used 2.3 vCPU-hours."]}}